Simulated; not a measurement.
{"formula": "Sr3Ti2VO9", "space_group": "C2/m", "property": "orbital make-up of the electronic states", "method": {"name": "r²SCAN+U (U = 1.4 eV on Ti and 1 eV on V), with Löwdin's projections of the states", "program": "our DFT code", "known_error": "In our tests on eleven compounds of Cr to Ni, VASP's U, which acts on other orbitals than our DFT code's, gave the d states 1 to 9 points more of the valence edge, in one made the lowest empty state another band's, and moved the d states' centre up by up to 0.4 eV and the anion's p down by up to 0.6 in the five where those were compared, while another choice of orbitals often changes a share by 10 to 60% of itself."}, "notes": ["Our DFT code projects the states on free atoms' orbitals, made orthogonal by Löwdin's method, and our own script averages over energy, so counts and shares are approximate.", "A shell's centre is the mean energy of the middle 80% of its filled states, over all its element's atoms, and its marks are the means around their 10% and 90% points. Its count includes its share of the bonds, so a formally empty shell has one too.", "What a shell has below the lowest energy that is counted, as in the 2s bands of N, O and F, is left out, so its count can be short.", "Energies are from the valence-band top, and states are counted down to −12 eV. A shell may have gaps between its marks, so its centre is a mean and needn't be a level. Weight in a distant band can pull a mark far out, and the centre too.", "The U lowers the filled states of the shell that it acts on and raises the empty ones, so these figures depend on its size.", "The shares of the highest filled and the lowest empty state are means over any states that are degenerate with them. Those within 0.3 eV can differ, since a flatter band nearby can outweigh that state.", "The rest of the states lies in shells that aren't named, such as most elements' outer s, or in no orbital, as between the atoms. Most metals' empty p shells aren't projected on, so their neighbours' counts and shares take in part of that weight.", "The empty d shell of Sr is projected on for the shares, and not for the counts.", "The d shell of Sr is wide enough to take in part of the neighbours' states, so its weight in the filled states can be too high.", "The remaining notes are on the crystal's structure and ground state.", "r²SCAN+U can choose the wrong magnetic order, or give one to a crystal that really has none.", "A U can give moments to a compound with one d electron that really has none, as it does the metal SrVO₃, and VO₂, whose ions really pair.", "With a U, an order of the d orbitals can distort a crystal far more than it really does."], "caution": "The crystal's structure or ground state is in some doubt; see the notes after the results.", "values": {"filled_shells": {"Ti 3d": {"electrons_per_atom": 1.9, "centre_eV": -4.45, "lower_mark_eV": -5.5, "upper_mark_eV": -2.7}, "V 3d": {"electrons_per_atom": 2.9, "centre_eV": -3.78, "lower_mark_eV": -5.6, "upper_mark_eV": -0.1}, "O 2p": {"electrons_per_atom": 5.1, "centre_eV": -3.44, "lower_mark_eV": -5.3, "upper_mark_eV": -1.7}}, "shares_within_0.3_eV_of_the_valence_band_top_percent": {"V 3d": 62, "O 2p": 30, "Ti 3d": 5, "Sr 4d": 2, "the rest": 2}, "shares_within_0.3_eV_of_the_conduction_band_bottom_percent": {"V 3d": 58, "Ti 3d": 30, "O 2p": 9, "Sr 4d": 2, "the rest": 1}, "shares_of_the_highest_filled_state_percent": {"V 3d": 59, "O 2p": 36, "Ti 3d": 2, "Sr 4d": 1, "the rest": 2}, "shares_of_the_lowest_empty_state_percent": {"V 3d": 58, "Ti 3d": 34, "O 2p": 5, "Sr 4d": 2, "the rest": 1}}, "structure": {"cell": {"a": 9.503, "b": 5.532, "c": 6.745, "beta": 90.78}, "sites": [["Sr", "2a", 0, 0, 0], ["Sr", "4i", 0.3334, 0, 0.334], ["Ti", "4i", 0.3347, 0, 0.8319], ["V", "2c", 0, 0, 0.5], ["O", "2b", 0, 0.5, 0], ["O", "4e", 0.25, 0.25, 0], ["O", "4i", 0.1558, 0, 0.6672], ["O", "8j", 0.089, 0.2518, 0.3361]], "relaxed_in": "r²SCAN+U (U = 1.4 eV on Ti and 1 eV on V)", "starting_structure": "a calculated one from the Alexandria database"}, "ground_state": {"method": "r²SCAN+U", "program": "our DFT code", "energy_above_hull_meV_per_atom": 3, "magnetic_order": "antiferromagnetic"}, "notes_on_the_results": {"notes": ["The remaining notes are on the crystal's structure and ground state.", "The crystal's relaxation began in space group P-3m1 with 15 atoms in the primitive cell, and didn't keep that symmetry.", "The electrons with a U may settle in several states, and this is the lowest that a search found in this cell."]}, "run_times": {"this_property": ["Our DFT code, r²SCAN+U single point with density of states, 2 runs (30 atoms, 96 k-points, 539-point k-mesh for the density of states, spin-polarised): 4.8 to 6.6 min each on 16 vCPUs (AMD EPYC).", "Of these, the runs added for the analysis of the shells (methods run: r²SCAN+U) used 1.8 vCPU-hours.", "Of these, the runs added for the analysis of the band edges (methods run: r²SCAN+U) used 76 vCPU-minutes.", "A calculation may also rest on runs that weren't added for it."]}}